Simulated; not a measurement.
{"formula": "Ba2CeThS6", "space_group": "P2_1/c", "property": "relaxed structure and formation energy", "method": {"name": "r²SCAN+rVV10", "program": "our DFT code", "known_error": "On compounds with a large volume per atom in our tests, it missed measured formation enthalpies by 0.06 eV per atom and volumes by 1.7% on average. Its competing phases and elements may have used any of our builds. Put on one zero, their energies agreed within 0.13 meV per atom in nine of ten, but about one magnetic run in fifty ended in another state."}, "notes": ["A learned potential took the relaxation's first steps, and DFT finished it. No distortion of lower symmetry was looked for, except any that an order of spins or orbitals brings, so the crystal may be unstable against one.", "The values with spin–orbit coupling rest on a further run, with no atom moved. All the others leave it out. In our tests on ThN and ThTe, the coupling raised the formation energy by 0.01 eV per atom in our DFT code, but by 0.06 and 0.03 in VASP.", "The hull is built from a list of measured and predicted phases of these elements, in the same method. Most of those were relaxed by a learned potential and then loosely by DFT, which in a few left the potential's cell as it was.", "In our tests the cohesive energies of Th to Cm missed by up to 1 eV per atom.", "A label such as S1 counts that element's sites, in the structure's order.", "The formation energy is relative to bcc Ba, fcc Ce, fcc Th and orthorhombic S₈.", "Our list of phases has no other structure of this formula, so none was compared.", "r²SCAN leaves the 4f electron of trivalent Ce at the Fermi level, which can make an insulator a metal. A partly filled 4f shell has several states in r²SCAN, and a calculation can end in one that is up to 0.1 eV per atom above the lowest.", "Thorium has no stable isotope, so this crystal is radioactive.", "The gap in r²SCAN+rVV10 is typically 20 to 30% too narrow, by our tests.", "With spin–orbit coupling a gap in r²SCAN+rVV10 is usually too narrow, so it needn't be nearer the real one than the gap without."], "caution": "Some of these results are doubtful; see the notes after them.", "values": {"formation_energy_eV_per_atom": -2.305, "energy_above_hull_meV_per_atom": 37, "cohesive_energy_eV_per_atom": 5.67, "band_gap_eV": 1.39, "gap_is_direct": true, "least_direct_gap_eV": 1.39, "density_g_per_cm3": 4.82, "volume_Å3_per_atom": 28.92, "magnetic_order": "none", "formation_energy_with_spin_orbit_eV_per_atom": -2.307, "band_gap_with_spin_orbit_eV": 1.29, "least_direct_gap_with_spin_orbit_eV": 1.3, "dimensions_of_bonding": 3, "is_polar": false, "nearest_neighbours_Å": {"Ce–S": 2.7, "Th–S": 2.75, "Ba–S": 3.14}, "neighbours": {"Ba": "8 S at 3.14 to 3.68 Å [1 more S at 4.27 Å]", "Ce": "6 S (4 at 2.70 and 2 at 2.72 Å) [CeS₆ octahedron]", "Th": "6 S (2 at 2.75, 2 at 2.76 and 2 at 2.77 Å) [ThS₆ octahedron]", "S1": "1 Ce at 2.72 Å, 1 Th at 2.76 Å and 3 Ba (1 at 3.18, 1 at 3.42 and 1 at 3.66 Å)", "S2": "1 Ce at 2.70 Å, 1 Th at 2.77 Å and 3 Ba (1 at 3.17, 1 at 3.42 and 1 at 3.68 Å)", "S3": "1 Ce at 2.70 Å, 1 Th at 2.75 Å and 2 Ba at 3.14 and 3.20 Å"}, "lowest_mixture_of_other_formulas": [{"formula": "BaTh2S5", "space_group": "P2_1/c", "share_of_atoms": 0.4, "formation_energy_eV_per_atom": -2.423, "structure_is_from": "the Materials Project"}, {"formula": "Ba4CeS6", "space_group": "R-3c", "share_of_atoms": 0.314, "formation_energy_eV_per_atom": -2.365, "structure_is_by_analogy": true}, {"formula": "BaCe2S5", "space_group": "P2_1/c", "share_of_atoms": 0.286, "formation_energy_eV_per_atom": -2.202, "structure_is_by_analogy": true}], "energy_above_that_mixture_meV_per_atom": 37}, "structure": {"cell": {"a": 7.262, "b": 7.609, "c": 12.724, "beta": 124.65}, "sites": [["Ba", "4e", 0.2301, 0.0668, 0.7498], ["Ce", "2a", 0, 0, 0], ["Th", "2d", 0.5, 0, 0.5], ["S", "4e", 0.1421, 0.2018, 0.4481], ["S", "4e", 0.249, 0.6976, 0.4485], ["S", "4e", 0.346, 0.0285, 0.2472]], "relaxed_in": "r²SCAN+rVV10", "before_relaxation": {"source": "a calculated one from the Alexandria database", "space_group": "P2_1/c", "cell": {"a": 7.331, "b": 7.654, "c": 12.826, "beta": 124.71}, "sites": [["Ba", "4e", 0.23, 0.0642, 0.7498], ["Ce", "2a", 0, 0, 0], ["Th", "2d", 0.5, 0, 0.5], ["S", "4e", 0.147, 0.2049, 0.4483], ["S", "4e", 0.2452, 0.7015, 0.4486], ["S", "4e", 0.3444, 0.0291, 0.2476]]}}, "notes_on_the_results": {"notes": ["Through its 8 S, Ba shares faces with 1 Ce and 1 Th, edges with 4 Ba, 2 Ce and 2 Th, and corners with 6 Ba, 1 Ce and 1 Th. Through its 6 S, Ce shares faces with 2 Ba, edges with 4 Ba, and corners with 2 Ba and 6 Th. Through its 6 S, Th shares faces with 2 Ba, edges with 4 Ba, and corners with 2 Ba and 6 Ce.", "No moments survive from a start with parallel spins.", "The band gap is direct, at a point near k = (0, 0.28, 0.11). The conduction bands are as low at the zone-boundary point k = (0.5, 0, 0), to within 0.01 eV. Here k is in the reciprocal axes of the conventional cell.", "Its Ce comes out tetravalent, with no moment, which is doubtful in a compound without N, O, F or Cl: in our tests Ce was trivalent in all 30 such compounds that had a gap and a measured structure, though most of their formulas ask for that. So the real crystal, if it exists, may have moments on Ce, and then a narrower gap or none, whatever the method's usual error."]}, "run_times": {"relaxation_and_ground_state": ["The learned potential PET-MAD, first guess at the structure, which DFT may not use (20 atoms): 10 s on 4 vCPUs (AMD EPYC).", "Our DFT code, r²SCAN+rVV10 single point, 2 runs (20 atoms): 16 s (18 k-points, spin-polarised) and 17 s (72 k-points) on 16 vCPUs (Intel Xeon).", "Our DFT code, r²SCAN+rVV10 single point (20 atoms, 12 k-points): 20 s on 4 vCPUs (Intel Xeon).", "Our DFT code, r²SCAN+rVV10 relaxation (20 atoms, 18 k-points, 5 steps): 12 s on 16 vCPUs (Intel Xeon).", "Our DFT code, r²SCAN+rVV10 single point with band energies, 3 runs (20 atoms, 24 k-points): from 25 s (bands at 30 k-points) to 32 s (bands at 54 k-points) on 16 vCPUs (Intel Xeon), summing to 86 s.", "Our DFT code, r²SCAN+rVV10+SOC single point with band energies, 2 runs (20 atoms, 12 k-points): 25 s (bands at 15 k-points) and 27 s (with a search for the band edges over many further k-points) on 16 vCPUs (Intel Xeon).", "Together these used 51 vCPU-minutes."]}}